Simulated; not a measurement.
{"formula": "KCr3(SO4)2(OH)6", "space_group": "R-3m", "property": "electric field gradients and quadrupole couplings", "method": {"name": "r²SCAN+U (U = 1 eV on Cr)", "program": "dft", "known_error": "In our tests on 74 crystals, none a known magnet or with a U, 83 quadrupole couplings lay typically 10% from the measured ones, but small ones can be far off, and in four salts with nearly degenerate d orbitals Fe's Mössbauer splittings were mostly 1.6 to 3 times too large."}, "notes": ["The gradients are for atoms at rest. Vzz is the tensor's principal value of largest size. A coupling is the size of eQVzz/h, for the isotope's tabulated quadrupole moment Q (Stone, IAEA, INDC(NDS)-0833, 2021). A site's number counts its element's sites in the structure's order.", "The gradients are those of the magnetic state, whose order, uneven filling of the orbitals or slight distortion can give a site a gradient or an asymmetry that the structure's symmetry forbids. Where it makes a site's atoms differ, the largest is given. An NQR line leaves out the hyperfine field of that order, which would split it.", "Our tests had no ²H. Where water or a CH₃, NH₃ or NH₄ group turns, a measured coupling is an average, and can be far smaller.", "The remaining notes are on the crystal's structure and ground state.", "In our tests on oxides, the gap in r²SCAN with a U missed measured ones by 0.5 eV on average, and was about as often too wide as too narrow.", "r²SCAN+U can choose the wrong magnetic order, or give one to a crystal that really has none."], "caution": "Some of these results are doubtful; see the notes after them.", "values": {"sites": {"K": {"Vzz_1e21_V_per_m2": -1.89, "asymmetry": 0.0, "Vzz_axis": "along c", "isotope": "39K", "quadrupole_coupling_size_MHz": 2.76, "highest_NQR_line_MHz": 1.38}, "Cr": {"Vzz_1e21_V_per_m2": 5.15, "asymmetry": 0.09, "isotope": "53Cr", "quadrupole_coupling_size_MHz": 18.7, "highest_NQR_line_MHz": 9.35}, "H": {"Vzz_1e21_V_per_m2": 3.87, "asymmetry": 0.08, "isotope": "2H", "quadrupole_coupling_size_MHz": 0.268, "highest_NQR_line_MHz": 0.206}, "S": {"Vzz_1e21_V_per_m2": -2.03, "asymmetry": 0.0, "isotope": "33S", "quadrupole_coupling_size_MHz": 3.41, "highest_NQR_line_MHz": 1.71}, "O1": {"Vzz_1e21_V_per_m2": 13.5, "asymmetry": 0.0, "isotope": "17O", "quadrupole_coupling_size_MHz": 8.33, "highest_NQR_line_MHz": 2.5}, "O2": {"Vzz_1e21_V_per_m2": 14.0, "asymmetry": 0.33, "isotope": "17O", "quadrupole_coupling_size_MHz": 8.67, "highest_NQR_line_MHz": 2.55}, "O3": {"Vzz_1e21_V_per_m2": -11.4, "asymmetry": 0.88, "isotope": "17O", "quadrupole_coupling_size_MHz": 7.07, "highest_NQR_line_MHz": 1.91}}}, "structure": {"cell": {"a": 7.244, "c": 17.184}, "sites": [["K", "3a", 0, 0, 0], ["Cr", "9d", 0.5, 0, 0.5], ["H", "18h", 0.1358, 0.8642, 0.5557], ["S", "6c", 0, 0, 0.3055], ["O", "6c", 0, 0, 0.3904], ["O", "18h", 0.1119, 0.8881, 0.7232], ["O", "18h", 0.1277, 0.8723, 0.1354]], "relaxed_in": "r²SCAN+U (U = 1 eV on Cr)", "starting_structure": "a calculated one from the Materials Project"}, "measured": ["The measured quadrupole coupling of its H atoms is 0.214 MHz, for ²H, by magic-angle-spinning NMR, on a deuterated powder (Holm-Janas et al., arXiv:2206.07330, 2022)."], "ground_state": {"method": "r²SCAN+U", "program": "dft", "energy_above_hull_meV_per_atom": 0, "magnetic_order": "ferrimagnetic", "kind_of_order_is_decided_in_this_method": false}, "notes_on_the_results": {"notes": ["Where the asymmetry is near 1, Vzz's sign and axis say little.", "The remaining notes are on the crystal's structure and ground state.", "The magnetic order is undecided, since the lowest states are too close to rank with confidence.", "The gap depends on the order: in r²SCAN+U and on the same k-points, another state, with opposed spins and no net moment, has a gap that is 0.29 eV wider."]}, "run_times": {"this_property": ["r²SCAN+U single point with electric field gradients (26 atoms, 6×6×6 k-mesh, spin-polarised): 39 s on 16 vCPUs (AMD EPYC)."]}}